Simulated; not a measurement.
{"formula": "CaYCuTeS2", "space_group": "Cmcm", "property": "electric field gradients and quadrupole couplings", "method": {"name": "r²SCAN", "program": "dft", "known_error": "In our tests on 74 crystals, 83 quadrupole couplings of various elements lay typically 10% from the measured ones, and within 25% four times in five, though small ones can be far off."}, "notes": ["The gradients are for atoms at rest. Vzz is the tensor's principal value of largest size. A coupling is the size of eQVzz/h, for the isotope's tabulated quadrupole moment Q (Stone, IAEA, INDC(NDS)-0833, 2021).", "Spin–orbit coupling is left out, which can move the gradients at and beside Te. In our tests it moved some heavy elements' by next to nothing, and Bi's in Bi₂Se₃ by over half.", "The remaining notes are on the crystal's structure and ground state.", "r²SCAN puts Cu's and Ag's filled d levels too high, so such a compound's gap is typically 0.6 to 1.1 eV too narrow, and can close."], "structure": {"cell": {"a": 3.942, "b": 13.579, "c": 10.979}, "sites": [["Ca", "4c", 0, 0.2062, 0.25], ["Y", "4a", 0, 0, 0], ["Cu", "4c", 0, 0.5173, 0.25], ["Te", "4c", 0, 0.8916, 0.25], ["S", "8f", 0, 0.3774, 0.5851]], "relaxed_in": "r²SCAN", "starting_structure": "a calculated one from the Open Quantum Materials Database"}, "values": {"sites": {"Ca": {"Vzz_1e21_V_per_m2": -1.61, "asymmetry": 0.16, "isotope": "43Ca", "quadrupole_coupling_size_MHz": 1.59, "highest_NQR_line_MHz": 0.339}, "Y": {"Vzz_1e21_V_per_m2": 4.61, "asymmetry": 0.41}, "Cu": {"Vzz_1e21_V_per_m2": 2.75, "asymmetry": 0.32, "Vzz_axis": "along a", "isotope": "63Cu", "quadrupole_coupling_size_MHz": 14.6, "highest_NQR_line_MHz": 7.44}, "Te": {"Vzz_1e21_V_per_m2": 9.77, "asymmetry": 0.7}, "S": {"Vzz_1e21_V_per_m2": 3.54, "asymmetry": 0.44, "isotope": "33S", "quadrupole_coupling_size_MHz": 5.94, "highest_NQR_line_MHz": 3.06}}}, "ground_state": {"method": "r²SCAN", "program": "dft", "energy_above_hull_meV_per_atom": 65, "magnetic_order": "none"}, "notes_on_the_results": {"notes": ["By Löwdin's projections, Cu's d orbitals hold 9.78 electrons, and dxy + dx²−y² − (dxz + dyz)/2 − dz² is −0.02, with z along the axis of Vzz. These counts move charge from anions to cations, so they compare only between sites with like neighbours, and to about 0.03 electron. A positive imbalance makes Vzz more positive, but uneven p orbitals, which aren't counted, often outweigh it."]}, "run_times": {"this_property": ["r²SCAN single point with electric field gradients (12 atoms, 144 k-points): 23 s on 4 vCPUs (AMD EPYC).", "r²SCAN single point (12 atoms, 144 k-points): 29 s on 4 vCPUs (AMD EPYC).", "Together these used 3.5 vCPU-minutes."]}}